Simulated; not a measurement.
{"formula": "CdZn7Se8", "space_group": "F-43m", "property": "point defect", "of": {"defect": "Zn on Cd's site"}, "method": {"name": "r²SCAN supercell at one k-point, searched from several starting structures in PBEsol, corrected for its size, and set against HSE06's band edges", "program": "VASP 6.6.1, with our DFT code for the band edges and the permittivity, and pydefect 0.10.1 for the correction", "known_error": "This sort of defect wasn't checked systematically, but donors' levels deeper than 0.1 eV were 0.4 eV from measured ones on average, and anion vacancies' 0.6 eV; formation energies were 0.5 eV off for Schottky and Frenkel pairs, nearly all in halides, and a like calculation of neutral oxygen vacancies was 0.8 eV off."}, "notes": ["An electron that might trap itself beside it wasn't sought. Only the nearest neighbours are listed, so longer bonds may be left out.", "The remaining notes are on the crystal's structure and ground state.", "The gap in r²SCAN is typically 20 to 30% too narrow, by our tests."], "caution": "Some of these results are doubtful; see the notes after them.", "values": {"host_band_gap_eV": 2.21, "stable_charges": [0], "transition_levels": [], "formation_energy_with_fermi_level_at_valence_band_top_eV": {"0": -0.24}, "formation_energy_with_fermi_level_in_mid_gap_eV": -0.24, "growth_for_these_energies": {"favours_the_defect": "most", "chemical_potentials_from_elements_at_0_K_eV": {"Zn": -0.17, "Cd": 0.0}, "in_equilibrium_with": ["the phases into which the crystal would decompose, in its place", "solid ZnSe from the Materials Project"]}}, "structure": {"cell": {"a": 11.452}, "sites": [["Cd", "4a", 0, 0, 0], ["Zn", "4b", 0.5, 0.5, 0.5], ["Zn", "24g", 0.0007, 0.25, 0.25], ["Se", "16e", 0.3749, 0.3749, 0.3749], ["Se", "16e", 0.8692, 0.8692, 0.8692]], "relaxed_in": "r²SCAN", "starting_structure": "an ordered model of a disordered alloy, made by putting other elements into a structure from the Materials Project or the Crystallography Open Database and relaxing it with the learned potential PET-OMat"}, "ground_state": {"method": "r²SCAN", "program": "our DFT code", "energy_above_hull_meV_per_atom": 12, "magnetic_order": "none"}, "notes_on_the_results": {"notes": ["Its formation energy is below zero at every Fermi level, so either the crystal takes up this defect in bulk, or a competing phase that would limit it isn't listed.", "Charges from +2 to −2 were calculated, in a supercell of 64 atoms whose images lie 11.5 Å apart. There, at one mean-value k-point, away from Γ, VASP relaxed 15 defect structures with PBEsol, and then, with r²SCAN, the best at each charge that the defect held. A relaxation stops, often at its first step in the second functional, once it is predicted to gain under 4 meV more in the first or 8 meV in the second, and that gain is counted. One that runs out of steps may have up to 50 meV left. The size correction (after Kumagai and Oba) uses a static permittivity of 9.6.", "Aligned by the mean electrostatic potential, HSE06's valence-band top lies 0.32 eV below r²SCAN's, and its conduction-band bottom 0.22 eV above r²SCAN's, whose gap is 1.67 eV with the supercell's settings. Unless it is said below, a deep level stays put while those edges move, so its depth changes by that edge's shift.", "The defect is neutral at every Fermi level, with no level in the gap.", "At a charge of 0, it has 4 Se at 2.44 Å, where Cd had 4 Se at 2.60 Å.", "These energies put the crystal 12 meV per atom above its competing phases of other formulas, which is within the functional's error, so it is taken as level with them, which narrows the chemical potentials' range or fixes them.", "With the Fermi level at the valence-band top, the formation energy is 0.89 eV at a charge of +2. By these runs that charge is never stable, and in a larger cell the defect may not keep it."]}, "run_times": {"this_property": ["Our DFT code, r²SCAN single point (16 atoms, 3×3×3 k-mesh): 6 s on 4 vCPUs (AMD EPYC).", "Our DFT code, HSE06 single point (16 atoms, 3×3×3 k-mesh): 28 s on 16 vCPUs (AMD EPYC).", "Our DFT code, r²SCAN single point with band energies (16 atoms, 4×4×4 k-mesh, bands at 4 k-points): 8 s on 4 vCPUs (AMD EPYC).", "Our DFT code, r²SCAN DFPT Γ-point phonons, permittivity and Born charges with their ground state (16 atoms, 4×4×4 k-mesh, 4×4×4 k-mesh for the density and further k-points of its own for the field's response): 78 s on 16 vCPUs (AMD EPYC).", "pydefect, finite-size charge corrections, 14 runs: 3 to 4 s each on 4 vCPUs (AMD EPYC), summing to 45 s.", "Its runs, timed or not, include those on the perfect crystal, and any on an element, but not those behind its hull of competing phases."]}}